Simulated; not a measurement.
{"formula": "C7H8N2OS", "space_group": "P2_1/c", "property": "band gap", "method": {"name": "HSE06, without phonons or spin–orbit coupling, but for the values that name the coupling", "program": "dft", "known_error": "In our tests on crystals of molecules or rare-gas atoms, HSE06's gap was 2 to 4.6 eV narrower than our G₀W₀'s and 3.8 narrower than one measured band gap, though 0.3 above one edge of absorption."}, "notes": ["Coordinates of k are in the reciprocal axes of the conventional cell."], "values": {"band_gap_eV": 4.44, "gap_type": "indirect", "valence_top_at": "zone-boundary point k = (0.5, 0.5, 0)", "conduction_bottom_at": "zone-boundary point k = (0.5, 0, 0)", "least_direct_gap_eV": 4.48, "least_direct_gap_at": "zone-boundary point k = (0.5, 0, 0)", "band_gap_with_spin_orbit_eV": 4.44}, "structure": {"cell": {"a": 5.592, "b": 8.71, "c": 15.332, "beta": 97.2}, "sites": [["C", "4e", 0.0215, 0.0073, 0.3466], ["C", "4e", 0.042, 0.5278, 0.2516], ["C", "4e", 0.1343, 0.1079, 0.2011], ["C", "4e", 0.1648, 0.6214, 0.1867], ["C", "4e", 0.2743, 0.1425, 0.0605], ["C", "4e", 0.4318, 0.1913, 0.9385], ["C", "4e", 0.4115, 0.7259, 0.0051], ["H", "4e", -0.0148, 0.007, 0.0824], ["H", "4e", 0.0373, 0.0991, 0.6265], ["H", "4e", 0.1169, 0.7419, 0.1815], ["H", "4e", 0.1489, 0.0613, 0.7868], ["H", "4e", 0.1963, 0.0507, 0.3742], ["H", "4e", 0.2597, 0.6583, 0.0197], ["H", "4e", 0.3528, 0.5951, 0.1844], ["H", "4e", 0.436, 0.1833, 0.8684], ["O", "4e", 0.2863, 0.1976, 0.2369], ["N", "4e", 0.1202, 0.0781, 0.113], ["N", "4e", 0.2528, 0.1171, 0.9754], ["S", "4e", 0.4865, 0.7395, 0.8998]], "relaxed_in": "r²SCAN+rVV10", "starting_structure": "a measured one from the Crystallography Open Database"}, "ground_state": {"method": "r²SCAN+rVV10", "program": "dft", "energy_above_hull_meV_per_atom": 228, "band_gap_eV": 3.65, "magnetic_order": "none"}, "notes_on_the_results": {"notes": ["Spin–orbit coupling doesn't change the gap in r²SCAN on this structure, and so is taken not to change HSE06's.", "The remaining notes are on the crystal's structure and ground state.", "Its volume ends 8% smaller than in the measured structure from which it began. The calculation leaves out thermal and zero-point expansion."]}, "run_times": {"this_property": ["HSE06 single point with band energies (76 atoms, 18 k-points, bands at 6 k-points): 1.7 min on 32 vCPUs (Intel Xeon).", "r²SCAN single point, 2 runs (76 atoms): 14 s (16 k-points) and 29 s (60 k-points) on 16 vCPUs (Intel Xeon).", "r²SCAN single point with band energies, 2 runs (76 atoms, 16 k-points): 36 s (bands at 41 k-points) and 71 s (bands at 64 k-points) on 16 vCPUs (Intel Xeon).", "r²SCAN+SOC single point with band energies (76 atoms, 16 k-points, with a search for the band edges over many further k-points): 40 s on 16 vCPUs (Intel Xeon).", "Together these used 1.8 vCPU-hours.", "Of these, the runs added for a study of the band edges with spin–orbit coupling (methods run: r²SCAN, r²SCAN+SOC) used 51 vCPU-minutes.", "A calculation may also rest on runs that weren't added for it."]}}